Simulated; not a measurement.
{"formula": "Ti14TaNb", "space_group": "Amm2", "property": "magnetic ground state among collinear orders", "method": {"name": "r²SCAN", "program": "dft", "known_error": "On metals with no moment on V to Ni or in an f shell in our tests, it told rightly whether a magnet has a net moment or is an antiferromagnet in 4 of 7, gave moments to 7 of 18 that have no magnetic order, and made weak magnets' moments several times too large. Its competing phases and elements may have used any of our builds. Put on one zero, their energies agreed within 0.13 meV per atom in nine of ten, but about one magnetic run in fifty ended in another state."}, "notes": ["The moments are spins alone, and a site's is that within a sphere whose radius is about 0.4 of its atom's shortest bond.", "A label such as Ti1 counts that element's sites, in the structure's order.", "The values with spin–orbit coupling rest on a further run, with no atom moved and the spins started along c. All the others leave it out.", "r²SCAN can give a metal moments that are too large, or that the real one lacks, and can choose the wrong order."], "caution": "Some of these results are doubtful; see the notes after them.", "structure": {"cell": {"a": 9.103, "b": 9.238, "c": 6.654}, "sites": [["Ti", "2a", 0, 0, 0], ["Ti", "2a", 0, 0, 0.4201], ["Ti", "4c", 0.238, 0, 0.7038], ["Ti", "4c", 0.2693, 0, 0.1442], ["Ti", "4d", 0, 0.2174, 0.6986], ["Ti", "4e", 0.5, 0.239, 0.1592], ["Ti", "8f", 0.2462, 0.2258, 0.4255], ["Ta", "2b", 0.5, 0, 0.4285], ["Nb", "2b", 0.5, 0, 0.8804]], "relaxed_in": "r²SCAN", "starting_structure": "a calculated one from the Alexandria database"}, "values": {"magnetic_order": "antiferromagnetic", "kind_of_order_is_decided_in_this_method": true, "net_moment_μB_per_formula_unit": 0.0, "site_moments_μB": {"Ti1": [0.65, -0.65], "Ti2": [0.36, -0.36], "Ti3": [0.39, -0.39], "Ti4": [0.6, -0.6], "Ti5": [0.23, -0.23], "Ti6": [0.82, -0.82], "Ti7": [0.57, -0.57], "Ta": [0.17, -0.17], "Nb": [0.19, -0.19]}, "with_spin_orbit": {"sizes_of_spin_moments_μB": {"Ti": {"from": 0.23, "to": 0.81}, "Ta": 0.17, "Nb": 0.2}}, "without_it_on_the_same_k_points": {"sizes_of_spin_moments_μB": {"Ti": {"from": 0.24, "to": 0.82}, "Ta": 0.17, "Nb": 0.19}}, "list_of_orders": [{"order": "spins opposed in all of the Ti3–Ti7 pairs at 2.79 Å, none of the Ti4–Ti7 pairs at 2.81 Å and all of the Ti4–Ti6 pairs at 3.01 Å (0.3 to 0.7 μB on only 6/7 of the Ti)", "energy_meV_per_magnetic_atom": -10.7}, {"order": "spins opposed in all of the Ti4–Ti7 pairs at 2.81 Å and all of the Ti4–Ti6 pairs at 3.01 Å (0.3 to 0.5 μB on only 5/7 of the Ti)", "energy_meV_per_magnetic_atom": 0}, {"order": "spins opposed in half of the Ti4–Ti7 pairs at 2.81 Å, all of the Ti5–Ti7 pairs at 2.88 Å and half of the Ti4–Ti6 pairs at 3.01 Å (0.2 to 0.4 μB on only 79% of the Ti)", "energy_meV_per_magnetic_atom": 2.8}]}, "ground_state": {"method": "r²SCAN", "program": "dft", "energy_above_hull_meV_per_atom": 66}, "notes_on_the_results": {"notes": ["By their coarse meshes of k-points, the list's energies can be several meV off.", "Spins are parallel out to 2.81 Å, and opposed in all of the Ti6–Ti7 pairs at 2.91 Å and in all of the Ti4–Ti7 pairs at 2.93 Å. That leaves out the Ti atoms with smaller moments.", "This is the lowest state found from 75 collinear starts. The list's distances and energies, per magnetic atom, are from rougher runs with fewer k-points, on the structure relaxed from parallel spins. The order that ends lowest has all of Ti2–Ti5 at 2.74 Å, all of Ti3–Ti7 at 2.79 Å, none of Ti4–Ti7 at 2.81 Å, none of Ti5–Ti7 at 2.88 Å and all of Ti4–Ti6 at 3.01 Å opposed. With the two compared states relaxed and with the full k-points, this state lies 13.4 meV per magnetic atom below the state that parallel spins led to. Some spins of a parallel start turned over by themselves, so there is no relaxed parallel state to compare with. One of the rougher runs did end with its spins parallel (0.3 μB on only 5/7 of the Ti), at +7.1 on the list's scale. The list leaves out further states, from +3.0 up. The atoms that count as magnetic here are 64% of the Ti."]}}